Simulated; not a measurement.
{"formula": "LaAs2P", "space_group": "Pm", "property": "plasma frequency and Fermi velocity", "method": {"name": "r²SCAN", "program": "The DFT code and BoltzTraP2 26.3.1", "known_error": "In our tests on 28 metals, its plasma frequencies missed the measured ones by 13% in the median and were mostly too high, most of all in the magnets Fe and FeSn, at 1.7 and 2.6 times the measured."}, "caution": "Some of these results are doubtful; see the notes after them.", "structure": {"cell": {"a": 4.241, "b": 4.035, "c": 5.927, "beta": 110.02}, "sites": [["La", "1a", 0, 0, 0], ["As", "1a", 0.2852, 0, 0.5716], ["As", "1b", 0.6301, 0.5, 0.5284], ["P", "1b", 0.5515, 0.5, 0.1267]], "relaxed_in": "r²SCAN", "starting_structure": "a calculated one from the Alexandria database"}, "values": {"plasma_frequency_eV": null, "rms_fermi_velocity_1e5_m_per_s": null, "resistivity_times_mean_free_path_1e-16_ohm_m2": null}, "ground_state": {"method": "r²SCAN", "program": "dft", "energy_above_hull_meV_per_atom": 43, "magnetic_order": "none"}, "notes_on_the_results": {"notes": ["The sums over the Fermi surface are at 300 K, without spin–orbit coupling. The plasma frequency is Drude's, unscreened. All electrons are taken to have one mean free path λ, which isn't calculated. Correlations that make electrons heavier are left out. The figures below failed a check, so they are only a guide, and aren't given as values.", "The plasma frequency is 0.45 eV along b, 0.33 at 4° from a and 0.13 at 4° from the normal to the ab plane, with a root mean square of 0.33. The root-mean-square velocity is 3.58 × 10⁵ m/s. On their own k-mesh, these sums have 0.008 states per eV and atom at the Fermi level.", "The resistivity times λ is 1100 × 10⁻¹⁶ Ω m² along b, 1700 at 5° from a and 8200 at 5° from the normal to the ab plane, with a harmonic mean of 1800. A product of over 999 isn't given as a value, since it is only rough, and the k-mesh's noise can make it far too low.", "With under 0.02 states per eV and atom at the Fermi level the sums are unsure, since the k-meshes may miss or misjudge such small pockets of carriers. The valence and conduction bands overlap by next to nothing, if at all, so the number of carriers depends strongly on the temperature.", "These figures aren't settled: between the two densest k-meshes that were used, the lowest, the middle and the highest plasma frequency differ by 0.01, 0.04 and 0.07 eV, and their root mean square by 15%.", "A plasma frequency under 0.2 eV may be mostly the k-mesh's noise.", "These figures fail our check of the slopes at some points, where the interpolated ones are about 11% too shallow.", "The remaining notes are on the crystal's structure and ground state.", "The ground state's bands, in r²SCAN, touch or overlap only slightly, and that functional can close a real gap."]}, "run_times": {"this_property": ["r²SCAN single point with band energies, 5 runs (4 atoms, 240 k-points): from 17 s (bands at 224 k-points) to 22 s (bands at 320 k-points) on 4 vCPUs (AMD EPYC), summing to 99 s.", "r²SCAN single point with band energies, 7 runs (4 atoms, 240 k-points): from 10 s (bands at 579 k-points) to 45 s (bands at 3,978 k-points) on 16 vCPUs (AMD EPYC), summing to 3.2 min.", "BoltzTraP2, band interpolation and Boltzmann transport, 3 runs (4 atoms, 3 bands): from 3 s (224 irreducible k-points) to 12 s (1,552 irreducible k-points) on 4 vCPUs (AMD EPYC), summing to 19 s.", "BoltzTraP2, band interpolation and Boltzmann transport, 2 runs (4 atoms, 3 bands): 78 s (4,244 irreducible k-points) and 7.2 min (11,936 irreducible k-points) on 32 vCPUs (AMD EPYC).", "Together these used 5.5 vCPU-hours."]}}